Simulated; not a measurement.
{"formula": "Sc3Cu4Ge4", "space_group": "Immm", "property": "orbital make-up of the electronic states", "method": {"name": "r²SCAN, with Löwdin's projections of the states", "program": "our DFT code", "known_error": "In our tests on 61 crystals, our DFT code and VASP agreed within 0.05 eV on a centre and 1 point on a share nine times in ten, but another choice of orbitals often changes a share by 10 to 60% of itself, and typically moves a centre by 0.1 eV, or by 0.3 for an early metal's d and 0.7 for a metal's p."}, "notes": ["Our DFT code projects the states on free atoms' orbitals, made orthogonal by Löwdin's method, and our own script averages over energy, so counts and shares are approximate.", "A shell's centre is the mean energy of the middle 80% of its filled states, over all its element's atoms, and its marks are the means around their 10% and 90% points. Its count includes its share of the bonds, so a formally empty shell has one too.", "Energies are from the Fermi level, and states are counted down to −12 eV, or −17 for Sc 3d, Ge 4s and Ge 4p. A shell may have gaps between its marks, so its centre is a mean and needn't be a level. Weight in a distant band can pull a mark far out, and the centre too.", "Densities of states are of both spins, and are converged to about 5%, except beside narrow peaks and in dips. Those at the Fermi level are averaged over about 0.1 eV, so beside a steep edge they take in its tail.", "The rest of the states lies in shells that aren't named, such as most elements' outer s, or in no orbital, as between the atoms. Most metals' empty p shells aren't projected on, so their neighbours' counts and shares take in part of that weight.", "The d shell of Sc is wide enough to take in part of the neighbours' states, so its weight in the filled states and at the Fermi level can be too high."], "values": {"filled_shells": {"Sc 3d": {"electrons_per_atom": 1.9, "centre_eV": -2.23, "lower_mark_eV": -6.8, "upper_mark_eV": -0.4}, "Cu 3d": {"electrons_per_atom": 9.7, "centre_eV": -3.64, "lower_mark_eV": -4.7, "upper_mark_eV": -2.4}, "Ge 4s": {"electrons_per_atom": 1.4, "centre_eV": -9.3, "lower_mark_eV": -11.0, "upper_mark_eV": -4.3}, "Ge 4p": {"electrons_per_atom": 3.4, "centre_eV": -3.32, "lower_mark_eV": -6.2, "upper_mark_eV": -1.0}}, "states_at_the_fermi_level_per_eV_per_atom": 0.2, "mean_states_per_eV_per_atom_in_ranges_from_the_fermi_level": {"−1.5 to 0 eV": 0.45, "−0.3 to 0 eV": 0.26, "0 to 0.3 eV": 0.18, "0 to 1.5 eV": 0.38}, "shares_at_the_fermi_level_percent": {"Sc 3d": 51, "Ge 4p": 27, "Cu 3d": 13, "Ge 4s": 2, "the rest": 7}, "states_at_the_fermi_level_per_eV_per_atom_of_its_element": {"Sc 3d": 0.37, "Cu 3d": 0.072, "Ge 4s": 0.01, "Ge 4p": 0.14}}, "structure": {"cell": {"a": 4.002, "b": 6.508, "c": 13.293}, "sites": [["Sc", "2a", 0, 0, 0], ["Sc", "4j", 0.5, 0, 0.3727], ["Cu", "8l", 0, 0.3065, 0.3281], ["Ge", "4h", 0, 0.1932, 0.5], ["Ge", "4i", 0, 0, 0.217]], "relaxed_in": "r²SCAN", "starting_structure": "a calculated one from the Materials Project"}, "ground_state": {"method": "r²SCAN", "program": "our DFT code", "energy_above_hull_meV_per_atom": 0, "magnetic_order": "none"}, "notes_on_the_results": {"notes": ["Within 1.5 eV of the Fermi level the density of states, per eV and atom and averaged over about 0.1 eV, is highest (0.67) at −1.40 eV. Within 1.5 eV of the Fermi level it is lowest (0.17) at +0.10 eV."]}, "run_times": {"this_property": ["Our DFT code, r²SCAN single point with density of states (11 atoms, 9×9×9 k-mesh, 17×17×17 k-mesh for the density of states): 78 s on 16 vCPUs (AMD EPYC)."]}}